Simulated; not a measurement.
{"formula": "C13H18N2O5", "space_group": "P-1", "property": "relaxed structure and formation energy", "method": {"name": "r²SCAN+rVV10", "program": "dft", "known_error": "On molecular and organic crystals with hydrogen in our tests, none with a Hubbard U, it put 14 formation energies 0.1 eV per atom below their measured enthalpies, and made volumes 5% too small, on average. Its competing phases and elements may have used any of our builds. Put on one zero, their energies agreed within 0.13 meV per atom in nine of ten, but about one magnetic run in fifty ended in another state."}, "notes": ["The hull is built from a list of measured and predicted phases of these elements, in the same method. Most of those were relaxed by a learned potential and then loosely by DFT, which in a few left the potential's cell as it was.", "The formation energy leaves out zero-point energy, which matters with so much hydrogen, and in our tests those of compounds rich in N–H bonds lay 0.06 to 0.19 eV per atom below their measured enthalpies.", "The cohesive energy is relative to free atoms, and not to free molecules.", "An organic compound can lie far above the hull and still keep, since its bonds change only over high barriers.", "The groups are judged by their atoms' distances, and leave out bonds to metals.", "A label such as C1 counts that element's sites, in the structure's order.", "The formation energy is relative to graphite, H₂ molecules, O₂ molecules and N₂ molecules.", "Our list of phases has no other structure of this formula, so none was compared.", "In a crystal of molecules, the gap in r²SCAN+rVV10 was typically 35 to 45% narrower than by G₀W₀ in our tests."], "structure": {"cell": {"a": 5.349, "b": 7.072, "c": 17.721, "alpha": 100.21, "beta": 93.16, "gamma": 103.18}, "sites": [["C", "2i", 0.0172, 0.2409, 0.0379], ["C", "2i", 0.0237, 0.8135, 0.8857], ["C", "2i", 0.089, 0.3586, 0.8302], ["C", "2i", 0.09, 0.3778, 0.7473], ["C", "2i", 0.0996, 0.9021, 0.7435], ["C", "2i", 0.1347, 0.6632, 0.3844], ["C", "2i", 0.1659, 0.6996, 0.303], ["C", "2i", 0.1706, 0.2418, 0.1752], ["C", "2i", 0.2654, 0.9222, 0.8734], ["C", "2i", 0.3039, 0.966, 0.8011], ["C", "2i", 0.3263, 0.6913, 0.5179], ["C", "2i", 0.3839, 0.7294, 0.4382], ["C", "2i", 0.4489, 0.2507, 0.4214], ["H", "2i", -0.0062, 0.7407, 0.4094], ["H", "2i", 0.0527, 0.5048, 0.3817], ["H", "2i", 0.1194, 0.7636, 0.0956], ["H", "2i", 0.1187, 0.9294, 0.6855], ["H", "2i", 0.1721, 0.5339, 0.7462], ["H", "2i", 0.1791, 0.7667, 0.5394], ["H", "2i", 0.2343, 0.302, 0.7236], ["H", "2i", 0.2383, 0.8583, 0.3047], ["H", "2i", 0.2395, 0.5337, 0.5151], ["H", "2i", 0.2656, 0.3973, 0.977], ["H", "2i", 0.3098, 0.6262, 0.2776], ["H", "2i", 0.3642, 0.3241, 0.1693], ["H", "2i", 0.3804, 0.4223, 0.0738], ["H", "2i", 0.365, 0.2512, 0.3138], ["H", "2i", 0.4189, 0.9695, 0.9203], ["H", "2i", 0.4693, 0.8869, 0.4414], ["H", "2i", 0.4895, 0.049, 0.7896], ["H", "2i", 0.4741, 0.3499, 0.5843], ["O", "2i", 0.1279, 0.7447, 0.1517], ["O", "2i", 0.1568, 0.8262, 0.0167], ["O", "2i", 0.2257, 0.1804, 0.4312], ["O", "2i", 0.2792, 0.4342, 0.8773], ["O", "2i", 0.4778, 0.7143, 0.6465], ["N", "2i", 0.1335, 0.1977, 0.2444], ["N", "2i", 0.2394, 0.3625, 0.0301]], "relaxed_in": "r²SCAN+rVV10", "before_relaxation": {"source": "a measured one from the Crystallography Open Database", "space_group": "P-1", "cell": {"a": 5.442, "b": 7.398, "c": 17.93, "alpha": 99.57, "beta": 94.08, "gamma": 104.18}, "sites": [["C", "2i", 0.0223, 0.2403, 0.0369], ["C", "2i", 0.0216, 0.8113, 0.8871], ["C", "2i", 0.0893, 0.3574, 0.8295], ["C", "2i", 0.0899, 0.375, 0.7472], ["C", "2i", 0.101, 0.8964, 0.747], ["C", "2i", 0.1331, 0.6678, 0.3843], ["C", "2i", 0.1639, 0.7001, 0.3033], ["C", "2i", 0.1685, 0.2436, 0.1743], ["C", "2i", 0.261, 0.9169, 0.8762], ["C", "2i", 0.3016, 0.9594, 0.8049], ["C", "2i", 0.3244, 0.6955, 0.5174], ["C", "2i", 0.3788, 0.7313, 0.4383], ["C", "2i", 0.4498, 0.2502, 0.4228], ["H", "2i", 0.0109, 0.7366, 0.4052], ["H", "2i", 0.058, 0.5308, 0.3824], ["H", "2i", 0.116, 0.757, 0.1048], ["H", "2i", 0.13, 0.9241, 0.698], ["H", "2i", 0.1562, 0.511, 0.7452], ["H", "2i", 0.2, 0.7661, 0.535], ["H", "2i", 0.2119, 0.3077, 0.7251], ["H", "2i", 0.2301, 0.8376, 0.304], ["H", "2i", 0.2419, 0.5586, 0.5132], ["H", "2i", 0.2737, 0.384, 0.9851], ["H", "2i", 0.2893, 0.6348, 0.2821], ["H", "2i", 0.3331, 0.3143, 0.167], ["H", "2i", 0.3643, 0.3924, 0.0683], ["H", "2i", 0.384, 0.257, 0.3212], ["H", "2i", 0.3949, 0.9594, 0.917], ["H", "2i", 0.4566, 0.8683, 0.4408], ["H", "2i", 0.4639, 0.0303, 0.796], ["H", "2i", 0.4987, 0.3395, 0.5809], ["O", "2i", 0.1242, 0.7462, 0.1537], ["O", "2i", 0.1511, 0.8207, 0.017], ["O", "2i", 0.2309, 0.1868, 0.4323], ["O", "2i", 0.2745, 0.4331, 0.8768], ["O", "2i", 0.4791, 0.7173, 0.6444], ["N", "2i", 0.1312, 0.2017, 0.2431], ["N", "2i", 0.2447, 0.3512, 0.0293]]}}, "values": {"formation_energy_eV_per_atom": -0.389, "energy_above_hull_meV_per_atom": 130, "cohesive_energy_eV_per_atom": 4.76, "band_gap_eV": 3.24, "gap_is_direct": false, "least_direct_gap_eV": 3.29, "density_g_per_cm3": 1.47, "volume_Å3_per_atom": 8.41, "magnetic_order": "none", "covalent_groups_of_non_metals_per_formula_unit": {"C6H6N2O": 1, "C7H12O4": 1}, "dimensions_of_bonding": 0, "is_polar": false, "nearest_neighbours_Å": {"H–N": 1.01, "H–O": 1.02, "C–H": 1.08, "C–O": 1.22, "C–N": 1.33, "C–C": 1.39}, "neighbours": {"C1": "1 O at 1.25 Å, 1 N at 1.33 Å and 1 C at 1.49 Å", "C2": "3 C (1 at 1.39, 1 at 1.40 and 1 at 1.49 Å)", "C3 and C13": "2 O at 1.22 to 1.33 Å (123° apart) and 1 C at 1.50 Å", "C4, C6, C7, C11 and C12": "2 H at 1.09 to 1.10 Å (104 to 107° apart) and 2 C at 1.50 to 1.52 Å (C–C–C 109 to 117°)", "C5 and C8": "1 H at 1.09 Å, 1 N at 1.33 Å and 1 C at 1.39 Å (N–C–C 122 to 123°)", "C9 and C10": "1 H at 1.08 to 1.09 Å and 2 C at 1.39 to 1.40 Å (C–C–C 119°)", "H1, H2, H4, H5, H6, H7, H8, H9, H11, H12, H15, H16, H17 and H18": "1 C at 1.08 to 1.10 Å", "H3": "1 O at 1.03 Å, facing 1 O at 1.55 Å (O–H···O 168°)", "H10 and H13": "1 N at 1.01 to 1.02 Å, facing 1 O at 1.83 to 1.94 Å (N–H···O 157 to 173°)", "H14": "1 O at 1.02 Å, facing 1 N at 1.62 Å (O–H···N 175°)", "O1 and O5": "1 H at 1.02 to 1.03 Å and 1 C at 1.31 to 1.33 Å", "O2, O3 and O4": "1 C at 1.22 to 1.25 Å", "N1": "2 C at 1.33 Å (119° apart)", "N2": "2 H at 1.01 and 1.02 Å (119° apart) and 1 C at 1.33 Å"}, "lowest_mixture_of_other_formulas": [{"formula": "NH3·H2O", "space_group": "Pbca", "share_of_atoms": 0.368, "formation_energy_eV_per_atom": -0.675}, {"formula": "C", "share_of_atoms": 0.329}, {"formula": "H2O", "space_group": "R-3", "share_of_atoms": 0.237, "formation_energy_eV_per_atom": -1.067, "structure_is_from": "the Materials Project"}, {"formula": "CH4", "space_group": "I-43m", "share_of_atoms": 0.066, "formation_energy_eV_per_atom": -0.258, "structure_is_from": "the Materials Project"}], "energy_above_that_mixture_meV_per_atom": 130}, "measured": ["Measured at 180 K: a = 5.442 Å, b = 7.398 Å, c = 17.930 Å, α = 99.57°, β = 94.08° and γ = 104.18° (Karki et al., CrystEngComm, 2009; COD 7200292). The relaxed volume is 6.7% smaller. In the measured cell, the relaxed fractional coordinates put every atom but H within 0.10 Å of its measured place, and every H within 0.24 Å. A measured place of H is often rough, above all where it was found with X-rays, which hardly see H and put it too near the atom that it is bonded to."], "notes_on_the_results": {"notes": ["DFT reaches this structure both by itself and after a learned potential has taken the relaxation's first steps. No distortion of lower symmetry was looked for, except any that an order of spins or orbitals brings, so the crystal may be unstable against one.", "Its volume ends 7% smaller than in the measured structure from which it began. The calculation leaves out thermal and zero-point expansion.", "The strongest bonds, judged by their lengths, form separate C₇H₁₂O₄ and C₆H₆ON₂ groups, and the shortest contact between those is H–O at 1.55 Å. Between atoms other than H it is O–O at 2.56 Å.", "No moments survive from a start with parallel spins.", "The band gap is indirect, from Γ to the zone-boundary point k = (0.5, 0, 0). The least direct gap lies at the zone-boundary point k = (0.5, 0, −0.5). Here k is in the reciprocal axes of the conventional cell."]}, "run_times": {"relaxation_and_ground_state": ["The learned potential PET-MAD, first guess at the structure, which DFT may not use (76 atoms): 66 s on 4 vCPUs (AMD EPYC).", "r²SCAN+rVV10 single point, 2 runs (76 atoms, spin-polarised): 11 s (16 k-points) and 11 s (18 k-points) on 16 vCPUs (AMD EPYC).", "r²SCAN+rVV10 relaxation, 5 runs (76 atoms): from 25 s (18 k-points, 2 steps) to 65 s (16 k-points, 15 steps) on 16 vCPUs, summing to 3.2 min.", "r²SCAN+rVV10 single point with band energies, 2 runs (76 atoms, 18 k-points): 26 s (bands at 21 k-points) and 51 s (bands at 71 k-points) on 16 vCPUs (Intel Xeon).", "Together these used 83 vCPU-minutes."]}}